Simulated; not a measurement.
{"series": "Loss of F from SbFₙ as a radical, in the gas", "what_changes": "the number of ligands, n", "about": "These values are gathered from the members' own records, and the series may have further members that aren't given here. A pair of members is compared in the methods that have both. The methods disagree on it if two put it in opposite orders, each by more than any stated margin, and it's otherwise too close to tell if one is within that margin. Signs are counted likewise. A percentage is null where the mean size is within the margin. Agreement between methods doesn't show that they're right.", "quantities": [{"quantity": "the reaction's enthalpy at 298 K, in kJ/mol", "methods_and_checks": ["Single points, in Gaussian bases, on PBE0-D3(BJ) structures, with shared vibrational and spin–orbit terms. CCSD(T) is in a triple-zeta basis, with MP2's correction to quadruple zeta. A member may never have been made. The check that follows covers only the members that are marked as within it. On 36 measured main-group bond enthalpies (nearly all to H, halogens or alkyls, and none of them to Ga or In), ωB97M-V is off by a mean of 10 kJ/mol (3.1%), and passes the marks that were set beforehand."], "members": [{"member": "SbF3", "note": "It's within the check.", "ωB97M-V": 483.3, "PBE0-D3(BJ)": 472.6, "r²SCAN-D4": 487.3, "ωB97M(2)": 486.2, "CCSD(T)": 481.8}, {"member": "SbF2", "note": "It's within the check.", "ωB97M-V": 441.2, "PBE0-D3(BJ)": 431.5, "r²SCAN-D4": 444.2, "ωB97M(2)": 440.0, "CCSD(T)": 431.2}, {"member": "SbF", "note": "It's within the check.", "ωB97M-V": 405.8, "PBE0-D3(BJ)": 397.4, "r²SCAN-D4": 410.2, "ωB97M(2)": 400.7, "CCSD(T)": 388.5}], "agreement": {"margin": 4.0, "all methods": {"on_each_member's_sign": {"agree": 3, "disagree": 0}, "on_each_pair's_order": {"agree": 3, "disagree": 0}}, "PBE0-D3(BJ) against ωB97M-V": {"on_each_member's_sign": {"agree": 3, "disagree": 0}, "on_each_pair's_order": {"agree": 3, "disagree": 0}, "mean_difference": -9.6, "mean_absolute_difference_as_percent_of_the_mean_size": 2.2, "mean_absolute_difference_in_changes_between_members_as_percent_of_their_mean_size": 3.0}, "r²SCAN-D4 against ωB97M-V": {"on_each_member's_sign": {"agree": 3, "disagree": 0}, "on_each_pair's_order": {"agree": 3, "disagree": 0}, "mean_difference": 3.8, "mean_absolute_difference_as_percent_of_the_mean_size": 0.9, "mean_absolute_difference_in_changes_between_members_as_percent_of_their_mean_size": 1.8}, "ωB97M(2) against ωB97M-V": {"on_each_member's_sign": {"agree": 3, "disagree": 0}, "on_each_pair's_order": {"agree": 3, "disagree": 0}, "mean_difference": -1.13, "mean_absolute_difference_as_percent_of_the_mean_size": 0.7, "mean_absolute_difference_in_changes_between_members_as_percent_of_their_mean_size": 10.3}, "CCSD(T) against ωB97M-V": {"on_each_member's_sign": {"agree": 3, "disagree": 0}, "on_each_pair's_order": {"agree": 3, "disagree": 0}, "mean_difference": -9.6, "mean_absolute_difference_as_percent_of_the_mean_size": 2.2, "mean_absolute_difference_in_changes_between_members_as_percent_of_their_mean_size": 20.4}}}, {"quantity": "the length of the bond that breaks, in Å", "methods_and_checks": ["Relaxed in PBE0-D3(BJ), in the DFT code. On 33 measured gas-phase bond lengths, PBE0-D3(BJ) is off by a mean of 0.009 Å (0.5%), and passes the marks that were set beforehand."], "members": [{"member": "SbF3", "PBE0-D3(BJ)": 1.886}, {"member": "SbF2", "PBE0-D3(BJ)": 1.904}, {"member": "SbF", "PBE0-D3(BJ)": 1.92}]}]}